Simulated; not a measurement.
{"formula": "Mo2Mn3Ni", "space_group": "P6_3/mmc", "property": "plasma frequency and Fermi velocity", "method": {"name": "r²SCAN", "program": "The DFT code and BoltzTraP2 26.3.1", "known_error": "In our tests on 28 metals, its plasma frequencies missed the measured ones by 13% in the median and were mostly too high, most of all in the magnets Fe and FeSn, at 1.7 and 2.6 times the measured."}, "notes": ["BoltzTraP2 interpolated the bands from 1356 irreducible k-points. The sums over the Fermi surface are at 300 K, without spin–orbit coupling, averaged over magnetic domains. The plasma frequency is Drude's, unscreened. All electrons are taken to have one mean free path λ, which isn't calculated. Correlations that make electrons heavier are left out.", "These are the figures of the magnetic order that is given, and can change much with that order.", "The remaining notes are on the crystal's structure and ground state.", "A non-collinear magnetic order, of which none was calculated, may be lower.", "r²SCAN can give a metal moments that are too large, or that the real one lacks, and can choose the wrong order."], "caution": "The crystal's structure or ground state is in some doubt; see the notes after the results.", "values": {"plasma_frequency_eV": 1.76, "rms_fermi_velocity_1e5_m_per_s": 1.48, "resistivity_times_mean_free_path_1e-16_ohm_m2": 25.8, "lowest_plasma_frequency_eV": 1.67, "highest_plasma_frequency_eV": 1.92, "resistivity_times_mean_free_path_along_best_axis_1e-16_ohm_m2": 22.0, "resistivity_times_mean_free_path_along_worst_axis_1e-16_ohm_m2": 28.1}, "structure": {"cell": {"a": 4.852, "c": 7.817}, "sites": [["Mo", "4f", "1/3", "2/3", 0.0653], ["Mn", "6h", 0.8297, 0.6594, 0.25], ["Ni", "2a", 0, 0, 0]], "relaxed_in": "r²SCAN", "starting_structure": "a calculated one from the Alexandria database"}, "ground_state": {"method": "r²SCAN", "program": "dft", "energy_above_hull_meV_per_atom": 153, "magnetic_order": "antiferromagnetic"}, "notes_on_the_results": {"notes": ["The plasma frequency is 1.67 eV in the ab plane and 1.92 along c, with a root mean square of 1.76. On their own k-mesh, these sums have 0.72 states per eV and atom at the Fermi level.", "The resistivity times λ is 28.1 × 10⁻¹⁶ Ω m² in the ab plane and 22.0 along c, with a harmonic mean of 25.8.", "The remaining notes are on the crystal's structure and ground state.", "In its magnetic order, a distortion strains the crystal by up to 0.8% and shifts atoms by up to 0.09 Å, which is averaged out in the structure that is given."]}, "run_times": {"this_property": ["r²SCAN single point with band energies, 16 runs (24 atoms, 504 k-points, spin-polarised): from 2.3 min (bands at 73 k-points) to 3.5 min (bands at 257 k-points) on 16 vCPUs (AMD EPYC), summing to 50 min.", "BoltzTraP2, band interpolation and Boltzmann transport, 4 runs (24 atoms, 28 bands): from 5 s (73 irreducible k-points) to 19 s (1,356 irreducible k-points) on 4 vCPUs (Intel Xeon), summing to 36 s.", "Together these used 13 vCPU-hours."]}}